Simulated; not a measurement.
{"formula": "AlOF", "space_group": "Pnma", "property": "relaxed structure and formation energy", "method": {"name": "r²SCAN", "program": "dft", "known_error": "On oxides and halides in our tests, it missed measured formation enthalpies by 0.07 eV per atom and volumes by 1% on average. Its competing phases and elements may have used any of our builds. Put on one zero, their energies agreed within 0.13 meV per atom in nine of ten, but about one magnetic run in fifty ended in another state."}, "notes": ["A learned potential took the relaxation's first steps, and DFT finished it. No distortion of lower symmetry was looked for, except any that an order of spins or orbitals brings, so the crystal may be unstable against one.", "The hull is built from a list of measured and predicted phases of these elements, in the same method. Most of those were relaxed by a learned potential and then loosely by DFT, which in a few left the potential's cell as it was.", "A label such as Al1 counts that element's sites, in the structure's order.", "The formation energy is relative to fcc Al, O₂ molecules and F₂ molecules.", "The relaxed crystal is itself among the listed phases, one from the Materials Project.", "The gap in r²SCAN is typically 20 to 30% too narrow, by our tests."], "values": {"formation_energy_eV_per_atom": -3.523, "energy_above_hull_meV_per_atom": 35, "cohesive_energy_eV_per_atom": 5.96, "band_gap_eV": 6.33, "gap_is_direct": false, "least_direct_gap_eV": 6.59, "density_g_per_cm3": 3.33, "volume_Å3_per_atom": 10.29, "magnetic_order": "none", "dimensions_of_bonding": 3, "is_polar": false, "nearest_neighbours_Å": {"Al–O": 1.74, "Al–F": 1.79}, "neighbours": {"Al1": "3 O (2 at 1.74 and 1 at 1.76 Å) and 1 F at 1.79 Å [AlO₃F tetrahedron, angles 106 to 114°]", "Al2": "3 F (1 at 1.80, 1 at 1.83 and 1 at 2.14 Å) and 3 O (1 at 1.83 and 2 at 1.84 Å) [AlF₃O₃ octahedron, uneven bonds, angles 78 to 98°]", "O1": "3 Al (1 at 1.76 and 2 at 1.84 Å)", "O2": "3 Al (1 at 1.74, 1 at 1.83 and 1 at 1.84 Å)", "F1": "3 Al (1 at 1.79 and 2 at 2.14 Å)", "F2": "2 Al at 1.80 and 1.83 Å (142° apart)"}, "shortest_distances_of_other_pairs_Å": {"Al–Al": 2.76}, "lowest_mixture_of_other_formulas": [{"formula": "Al2O3", "space_group": "R-3c", "share_of_atoms": 0.556, "formation_energy_eV_per_atom": -3.308, "structure_is_from": "the Materials Project"}, {"formula": "AlF3", "space_group": "R-3c", "share_of_atoms": 0.444, "formation_energy_eV_per_atom": -3.87, "structure_is_from": "the Materials Project"}], "energy_above_that_mixture_meV_per_atom": 35}, "structure": {"cell": {"a": 8.994, "b": 8.518, "c": 4.834}, "sites": [["Al", "4c", 0.0735, 0.25, 0.1205], ["Al", "8d", 0.1329, 0.573, 0.4397], ["O", "4c", 0.2644, 0.25, 0.0423], ["O", "8d", 0.0155, 0.0849, 0.3013], ["F", "4c", 0.4781, 0.25, 0.7034], ["F", "8d", 0.2472, 0.5588, 0.1272]], "relaxed_in": "r²SCAN", "before_relaxation": {"source": "a calculated one from the Materials Project", "space_group": "Pnma", "cell": {"a": 9.07, "b": 8.64, "c": 4.925}, "sites": [["Al", "4c", 0.0756, 0.25, 0.1253], ["Al", "8d", 0.1325, 0.573, 0.4391], ["O", "4c", 0.2656, 0.25, 0.0372], ["O", "8d", 0.0168, 0.0866, 0.3072], ["F", "4c", 0.4801, 0.25, 0.6952], ["F", "8d", 0.2455, 0.5558, 0.1275]]}}, "notes_on_the_results": {"notes": ["Through its 3 O and 1 F, Al1 shares corners with 8 Al (Al–O/F–Al 123 to 134°). Through its 3 O and 3 F, Al2 shares edges with 2 Al, and corners with 6 Al (Al–O/F–Al 123 to 142°).", "Learned potentials relaxed some other structures of this formula and put them higher, and DFT didn't calculate them. The nearest is in space group Fddd, and is estimated to lie about 125 meV per atom higher.", "No moments survive from a start with parallel spins.", "The band gap is indirect, from the zone-boundary point k = (0, 0, 0.5) to Γ. The least direct gap lies at Γ. Here k is in the reciprocal axes of the conventional cell."]}, "run_times": {"relaxation_and_ground_state": ["The learned potential PET-MAD, first guess at the structure, which DFT may not use (36 atoms): 12 s on 4 vCPUs (Intel Xeon).", "r²SCAN single point (36 atoms, 24 k-points, spin-polarised): 15 s on 4 vCPUs (AMD EPYC 9R45).", "r²SCAN single point (36 atoms, 108 k-points): 6 s on 16 vCPUs (AMD EPYC).", "r²SCAN relaxation (36 atoms, 24 k-points, 5 steps): 11 s on 16 vCPUs (Intel Xeon).", "r²SCAN single point with band energies, 3 runs (36 atoms, 24 k-points): from 15 s (bands at 21 k-points) to 21 s (bands at 52 k-points) on 4 vCPUs, summing to 55 s.", "Together these used 10 vCPU-minutes."]}}